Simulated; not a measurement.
{"formula": "Ag5SiO4", "space_group": "Pnnm", "property": "elastic stiffness", "method": {"name": "r²SCAN, from the stresses under small strains with the atoms relaxed, at 0 K", "program": "dft", "known_error": "In our tests of r²SCAN on semiconductors and insulators without moments, the bulk modulus was typically 6% from the measured one (167 crystals), and the shear modulus 4%, mostly too high (57)."}, "notes": ["The remaining notes are on the crystal's structure and ground state.", "r²SCAN puts Cu's and Ag's filled d levels too high, so such a compound's gap is typically 0.8 to 1.5 eV too narrow, and can close."], "caution": "Some of these results are doubtful; see the notes after them.", "values": {"bulk_modulus_GPa": null, "shear_modulus_GPa": null, "young_modulus_GPa": null, "poisson_ratio": null, "elastically_stable": null, "elastic_constants_GPa": null, "density_g_per_cm3": 7.4}, "structure": {"cell": {"a": 8.962, "b": 10.036, "c": 6.3}, "sites": [["Ag", "4g", 0.2068, 0.09, 0], ["Ag", "8h", 0.0658, 0.879, 0.2207], ["Ag", "8h", 0.1085, 0.3788, 0.264], ["Si", "4g", 0.2383, 0.6193, 0], ["O", "4g", 0.2638, 0.4562, 0], ["O", "4g", 0.3995, 0.6983, 0], ["O", "8h", 0.1465, 0.6581, 0.2168]], "relaxed_in": "r²SCAN", "starting_structure": "a calculated one from the Materials Project"}, "ground_state": {"method": "r²SCAN", "program": "dft", "energy_above_hull_meV_per_atom": 8, "magnetic_order": "none"}, "notes_on_the_results": {"notes": ["A strain of about 1% moves atoms by up to 0.54 Å, too far for the stresses to be taken as linear in it, so there are no reliable elastic constants. The crystal is very soft along that motion, or unstable. Atoms of the site Ag3, counting that element's sites in the structure's order, move furthest, one of them roughly along [012], under the strain ε₂ = −1%, ε₅ = +1.5% (x along a and y in the plane of a and b).", "A linear fit to the stresses all the same gives, in GPa, C₁₁ = 135, C₁₂ = 78.8, C₁₃ = 88.2, C₂₂ = 48.7, C₂₃ = 77.8, C₃₃ = 140, C₄₄ = 17.8, C₅₅ = −0.2, C₆₆ = 27.1 (atoms relaxed under strains of about 1%, x along a and y in the plane of a and b). By those the crystal would be mechanically unstable, but such a fit can't show that it is. These numbers may be far off, and don't count as results."]}, "run_times": {"this_property": ["r²SCAN relaxation in a fixed cell for the elastic constants, 5 runs (40 atoms, 90 k-points): from 6 s (5 steps) to 8 s (8 steps) on one H100 GPU, summing to 32 s.", "r²SCAN relaxation in a fixed cell for the elastic constants (40 atoms, 90 k-points, 5 steps): 90 s on 16 vCPUs (Intel Xeon 6975P-C).", "Together these used 24 vCPU-minutes and 32 s of an H100."]}}